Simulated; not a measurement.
{"formula": "Bi2S3", "space_group": "Pnma", "property": "relaxed structure and ground state", "method": {"name": "vdW-DF2", "program": "VASP 6.6.1", "in_general": "The crystal is relaxed with density functional theory in VASP, a plane-wave PAW code, using vdW-DF2, a nonlocal van der Waals functional, with spin. DFT starts from a learned potential's guess (PET-MAD or PET-OMat) where that lies near the starting structure, and from the starting structure too where the guess goes far. A few collinear magnetic orders are tried wherever a moment survives, and the relaxation keeps the starting symmetry unless such an order lowers it. All this is at 0 K, for perfectly ordered crystals, without zero-point energy, spin–orbit coupling or a Hubbard U. VASP gives the energies, forces and stresses, and our own optimiser moves the atoms and the cell, with the stress corrected for the finite cutoff.", "caveats": ["Spin–orbit coupling, which is left out, may narrow or close this gap. In our tests on 266 insulators with bismuth, pooled over methods from PBE and r²SCAN to hybrids and G₀W₀, it took 0.45 eV off the gap in the median, and up to 1.7."]}, "values": {"volume_Å3_per_atom": 28.96, "density_g_per_cm3": 5.9, "formation_energy_eV_per_atom": -0.419, "band_gap_eV": 1.29, "least_direct_gap_eV": 1.29, "magnetic_order": "none"}, "structure": {"cell": {"a": 12.056, "b": 4.149, "c": 11.577}, "sites": [["Bi", "4c", 0.0201, 0.25, 0.1715], ["Bi", "4c", 0.3471, 0.25, 0.9635], ["S", "4c", 0.0495, 0.25, 0.6296], ["S", "4c", 0.2103, 0.25, 0.3091], ["S", "4c", 0.3796, 0.25, 0.5556]], "relaxed_in": "vdW-DF2", "starting_structure": "a measured one from the Crystallography Open Database", "before_relaxation": {"space_group": "Pnma", "cell": {"a": 11.354, "b": 3.991, "c": 11.188}, "sites": [["Bi", "4c", 0.0167, 0.25, 0.1744], ["Bi", "4c", 0.3408, 0.25, 0.9659], ["S", "4c", 0.0492, 0.25, 0.6287], ["S", "4c", 0.2171, 0.25, 0.308], ["S", "4c", 0.3752, 0.25, 0.5575]]}}, "measured": ["Measured at an unlisted temperature: a = 11.354 Å, b = 3.991 Å and c = 11.188 Å (Kyono and Kimata, American Mineralogist 89, 932, 2004; COD 9003474). The relaxed volume is 14.2% larger. In the measured cell, the relaxed fractional coordinates put every atom within 0.08 Å of its measured place."], "notes_on_the_results": {"notes": ["Relaxed Bi₂S₃: space group Pnma, 20 atoms in the primitive cell, 28.96 Å³ per atom, 5.90 g/cm³", "Neighbours: Bi1 has 6 S (3 at 2.75 to 2.79 and 3 at 3.13 to 3.21 Å) [1 more S at 3.74 Å]. Bi2 has 5 S (1 at 2.67, 2 at 2.82 and 2 at 3.09 Å) [2 more S at 3.59 Å]. S1 has 5 Bi (1 at 2.67, 2 at 3.09 and 2 at 3.21 Å). S2 has 3 Bi (1 at 2.79 and 2 at 2.82 Å). S3 has 3 Bi (2 at 2.75 and 1 at 3.13 Å, the nearest two 98° apart).", "The strongest bonds, judged by their lengths, form chains, and the shortest contact between those is Bi–S at 3.09 Å.", "Formation energy: −0.419 eV per atom, from rhombohedral Bi (space group R-3m) and orthorhombic S₈ (space group Fddd).", "Magnetism: no moments survive from a start with parallel spins.", "Band gap (vdW-DF2): 1.29 eV, direct, at a point near k = (0, 0, 0.22). The valence bands are as high at a point near k = (0.44, 0, 0), to within 0.01 eV. Spin–orbit coupling, which is left out, may narrow or close this gap. In our tests on 266 insulators with bismuth, pooled over methods from PBE and r²SCAN to hybrids and G₀W₀, it took 0.45 eV off the gap in the median, and up to 1.7. Here k is in the reciprocal axes of the conventional cell."]}, "run_times": {"this_calculation": ["VASP, vdW-DF2 single point (20 atoms, 12 k-points, spin-polarised, light settings): 1.7 min on 32 vCPUs (AMD EPYC).", "The learned potential PET-OMat, finite-difference Hessian to precondition DFT's relaxation, 2 runs (20 atoms): 9 to 10 s each on 4 vCPUs (AMD EPYC).", "VASP, vdW-DF2 relaxation, 2 runs (20 atoms): 7.0 min (40 k-points, 3 steps) and 8.1 min (12 k-points, 6 steps) on 32 vCPUs (AMD EPYC).", "VASP, vdW-DF2 single point with band energies (20 atoms, 20 k-points, bands at 109 k-points): 7.7 min on 32 vCPUs (AMD EPYC).", "Together these used 13 vCPU-hours."]}}